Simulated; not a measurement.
{"formula": "MgCuAs", "space_group": "P4/nmm", "property": "point defect", "of": {"defect": "O on As's site"}, "method": {"name": "r²SCAN supercell at one k-point, searched from several starting structures in PBEsol, corrected for its size, and set against HSE06's band edges", "program": "VASP 6.6.1, with our DFT code for the band edges and the permittivity, and pydefect 0.10.1 for the correction"}, "notes": ["Aligned by the mean electrostatic potential, HSE06's valence-band top lies 0.32 eV below r²SCAN's, and its conduction-band bottom 0.18 eV below r²SCAN's, whose gap is 0.10 eV with the supercell's settings. Unless it is said below, a deep level stays put while those edges move, so its depth changes by that edge's shift.", "O₂ is taken as no richer than at 1000 K and 1 bar, and all else is at 0 K.", "Only the nearest neighbours are listed, so longer bonds may be left out.", "The remaining notes are on the crystal's structure and ground state.", "A real form can lie above another if it is made at high pressure or temperature. DFT can also misrank two forms, as r²SCAN puts rutile above anatase, and hcp Co above bcc."], "caution": "Some of these results are doubtful; see the notes after them.", "values": {"host_band_gap_eV": 0.23, "stable_charges": null, "transition_levels": [{"charges": "0/-1", "above_valence_band_eV": null, "below_conduction_band_eV": null}], "formation_energy_with_fermi_level_at_valence_band_top_eV": {"0": null, "-1": 2.34}, "formation_energy_with_fermi_level_in_mid_gap_eV": null, "growth_for_these_energies": {"favours_the_defect": "most", "chemical_potentials_from_elements_at_0_K_eV": {"O": -4.66, "As": -0.06}, "in_equilibrium_with": ["the phases into which the crystal would decompose, in its place", "solid Mg₃As₂ from the Materials Project", "solid MgAs₄ from the Materials Project", "solid MgO from the Materials Project"]}}, "structure": {"origin_choice": 2, "cell": {"a": 3.961, "c": 6.266}, "sites": [["Mg", "2c", 0.25, 0.25, 0.3209], ["Cu", "2a", 0.75, 0.25, 0], ["As", "2c", 0.25, 0.25, 0.7466]], "relaxed_in": "r²SCAN", "starting_structure": "a calculated one from the Materials Project"}, "ground_state": {"method": "r²SCAN", "program": "our DFT code", "energy_above_hull_meV_per_atom": 22, "magnetic_order": "none"}, "notes_on_the_results": {"notes": ["Charges from +1 to −1 were calculated, in a supercell of 48 atoms whose images lie 10.1 Å apart. There, at one mean-value k-point, away from Γ, VASP relaxed ten defect structures with PBEsol, and then, with r²SCAN, the best at each charge that the defect held. A relaxation stops, often at its first step in the second functional, once it is predicted to gain under 4 meV more in the first or 8 meV in the second, and that gain is counted. One that runs out of steps may have up to 50 meV left. The size correction (after Kumagai and Oba) uses a static permittivity of 22 to 26 by axis, from our DFT code's perturbation theory with r²SCAN. That functional gives this crystal a direct gap of only 0.12 eV, so the permittivity is a rough one, from a coarse k-mesh that avoids the points of high symmetry.", "At a charge of −1, it has 4 Mg at 1.92 to 2.04 Å, where As had 4 Cu at 2.54 Å and 5 Mg at 2.67 to 2.83 Å (of which 1 Mg is now 3.46 Å away and 4 Cu are now 3.31 to 3.57 Å away), and lies 1.2 Å off the site, and 2 Mg atoms have moved 1.0 Å towards the defect's site.", "These energies put the crystal 22 meV per atom above its competing phases of other formulas, which is within the functional's error, so it is taken as level with them, which narrows the chemical potentials' range or fixes them.", "By a count of its electrons it could be a donor, but no run at a positive charge gave a state that is counted. r²SCAN's valence band lies above HSE06's, and may cover a donor level. So any level near that band may be wrong, and a positive charge may be stable. The hole at a charge of 0 may then be deep, so that charge's energy and levels aren't settled. That charge may be the lowest in mid-gap, so the energy there isn't settled.", "These numbers aren't settled, and are only for information. The charges that came out stable are 0 and −1. With the Fermi level at the valence-band top, the formation energy came out at 2.34 eV at a charge of 0. Counted from the valence-band top, the runs put the level (0/−1) at 0.01 eV. In mid-gap the formation energy came out at 2.23 eV.", "The remaining notes are on the crystal's structure and ground state.", "Another structure of this formula, in space group Pnma, lies 7 meV per atom below the crystal.", "In r²SCAN, a gap as narrow as this crystal's is often half the real one, or less."], "on_the_method": {"known_error": "Twenty donors' levels were 0.15 eV from measured ones on average, but the seven deeper than 0.1 eV were 0.4 off and the worst 1.4; formation energies were 0.5 eV off for Schottky and Frenkel pairs, nearly all in halides, and a like calculation of neutral oxygen vacancies was 0.8 eV off."}}, "run_times": {"this_property": ["Our DFT code, r²SCAN single point (6 atoms, 96 k-points): 6 s on 4 vCPUs (AMD EPYC).", "Our DFT code, HSE06 single point with band energies, 2 runs (6 atoms, 245 k-points, bands at 5 k-points): 74 s to 1.7 min each on 16 vCPUs (AMD EPYC).", "Our DFT code, r²SCAN single point with band energies (6 atoms, 216 k-points, bands at 4 k-points): 7 s on 4 vCPUs (AMD EPYC).", "Our DFT code, r²SCAN DFPT permittivity and Born charges with their ground state (6 atoms, 108 k-points): 3.4 min on 4 vCPUs (AMD EPYC).", "Our DFT code, r²SCAN DFPT Γ-point phonons with their ground state (6 atoms, 108 k-points): 4.2 min on 4 vCPUs (AMD EPYC).", "pydefect, finite-size charge corrections, 9 runs: 2 to 3 s each on 4 vCPUs (AMD EPYC), summing to 19 s.", "Its runs, timed or not, include those on the perfect crystal, and any on an element, but not those behind its hull of competing phases."]}}